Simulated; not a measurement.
{"formula": "Sr4Pd3Ge", "space_group": "Pmm2", "property": "plasma frequency and Fermi velocity", "method": {"name": "r²SCAN", "program": "The DFT code and BoltzTraP2 26.3.1", "known_error": "In our tests on 28 metals, its plasma frequencies missed the measured ones by 13% in the median and were mostly too high, most of all in the magnets Fe and FeSn, at 1.7 and 2.6 times the measured."}, "notes": ["BoltzTraP2 interpolated the bands from 1089 irreducible k-points. The sums over the Fermi surface are at 300 K, without spin–orbit coupling. The plasma frequency is Drude's, unscreened. All electrons are taken to have one mean free path λ, which isn't calculated. Correlations that make electrons heavier are left out."], "structure": {"cell": {"a": 4.455, "b": 4.545, "c": 11.216}, "sites": [["Sr", "1a", 0, 0, 0], ["Sr", "1b", 0, 0.5, 0.2893], ["Sr", "1c", 0.5, 0, 0.5077], ["Sr", "1d", 0.5, 0.5, 0.7796], ["Pd", "1a", 0, 0, 0.7135], ["Pd", "1b", 0, 0.5, 0.5722], ["Pd", "1c", 0.5, 0, 0.1888], ["Ge", "1d", 0.5, 0.5, 0.0933]], "relaxed_in": "r²SCAN", "starting_structure": "a calculated one from the Alexandria database"}, "values": {"plasma_frequency_eV": 2.67, "rms_fermi_velocity_1e5_m_per_s": 4.07, "resistivity_times_mean_free_path_1e-16_ohm_m2": 31.4, "lowest_plasma_frequency_eV": 1.44, "highest_plasma_frequency_eV": 3.52, "resistivity_times_mean_free_path_along_best_axis_1e-16_ohm_m2": 20.3, "resistivity_times_mean_free_path_along_worst_axis_1e-16_ohm_m2": 87.7}, "ground_state": {"method": "r²SCAN", "program": "dft", "energy_above_hull_meV_per_atom": 43, "magnetic_order": "none"}, "notes_on_the_results": {"notes": ["The plasma frequency is 3.52 eV along b, 2.63 along a and 1.44 along c, with a root mean square of 2.67. On their own k-mesh, these sums have 0.47 states per eV and atom at the Fermi level.", "The resistivity times λ is 20.3 × 10⁻¹⁶ Ω m² along b, 28.6 along a and 87.7 along c, with a harmonic mean of 31.4."]}, "run_times": {"this_property": ["r²SCAN single point with band energies (8 atoms, 196 k-points, bands at 72 k-points): 35 s on 4 vCPUs (AMD EPYC).", "r²SCAN single point with band energies, 6 runs (8 atoms, 196 k-points): from 13 s (bands at 177 k-points) to 40 s (bands at 1,089 k-points) on 16 vCPUs (AMD EPYC), summing to 2.3 min.", "BoltzTraP2, band interpolation and Boltzmann transport, 4 runs (8 atoms): from 3 s (4 bands, 72 irreducible k-points) to 8 s (5 bands, 1,089 irreducible k-points) on 4 vCPUs (AMD EPYC), summing to 19 s.", "Together these used 41 vCPU-minutes."]}}